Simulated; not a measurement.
{"formula": "C12H14N4S2", "space_group": "P-1", "property": "orbital make-up of the electronic states", "method": {"name": "r²SCAN+rVV10, with Löwdin's projections of the states", "program": "our DFT code", "known_error": "In our tests on 61 crystals, our DFT code and VASP agreed within 0.05 eV on a centre and 1 point on a share nine times in ten, but another choice of orbitals often changes a share by 10 to 60% of itself, and typically moves a centre by 0.1 eV, or by 0.3 for an early metal's d and 0.7 for a metal's p."}, "notes": ["Our DFT code projects the states on free atoms' orbitals, made orthogonal by Löwdin's method, and our own script averages over energy, so counts and shares are approximate.", "A shell's centre is the mean energy of the middle 80% of its filled states, over all its element's atoms, and its marks are the means around their 10% and 90% points. Its count includes its share of the bonds, so a formally empty shell has one too.", "Energies are from the valence-band top, and states are counted down to −12 eV. A shell may have gaps between its marks, so its centre is a mean and needn't be a level. Weight in a distant band can pull a mark far out, and the centre too.", "The shares of the highest filled and the lowest empty state are means over any states that are degenerate with them. Those within 0.3 eV can differ, since a flatter band nearby can outweigh that state.", "The rest of the states lies in shells that aren't named, such as most elements' outer s, or in no orbital, as between the atoms.", "The remaining notes are on the crystal's structure and ground state.", "In a crystal of molecules, the gap in r²SCAN+rVV10 was typically 35 to 45% narrower than by G₀W₀ in our tests."], "caution": "Some of these results are doubtful; see the notes after them.", "values": {"filled_shells": {"C 2p": {"electrons_per_atom": 2.8, "centre_eV": -5.34, "lower_mark_eV": -9.5, "upper_mark_eV": -2.2}, "H 1s": {"electrons_per_atom": 0.7, "centre_eV": -5.78, "lower_mark_eV": -10.4, "upper_mark_eV": -2.7}, "N 2p": {"electrons_per_atom": 3.6, "centre_eV": -4.01, "lower_mark_eV": -10.1, "upper_mark_eV": -0.7}, "S 3p": {"electrons_per_atom": 3.9, "centre_eV": -2.68, "lower_mark_eV": -6.8, "upper_mark_eV": -0.2}}, "shares_within_0.3_eV_of_the_valence_band_top_percent": {"S 3p": 62, "C 2p": 21, "N 2p": 14, "H 1s": 1, "the rest": 2}, "shares_within_0.3_eV_of_the_conduction_band_bottom_percent": {"C 2p": 59, "N 2p": 35, "H 1s": 1, "the rest": 6}, "shares_of_the_highest_filled_state_percent": {"S 3p": 63, "C 2p": 20, "N 2p": 14, "H 1s": 2, "the rest": 2}, "shares_of_the_lowest_empty_state_percent": {"C 2p": 58, "N 2p": 33, "H 1s": 2, "the rest": 7}}, "structure": {"cell": {"a": 5.301, "b": 7.508, "c": 8.177, "alpha": 85.84, "beta": 85.04, "gamma": 78.4}, "sites": [["C", "2i", 0.011, 0.2853, 0.1635], ["C", "2i", 0.014, 0.7763, 0.1501], ["C", "2i", 0.202, 0.1499, 0.934], ["C", "2i", 0.2191, 0.6705, 0.062], ["C", "2i", 0.3299, 0.2396, 0.4231], ["C", "2i", 0.3662, 0.0371, 0.4703], ["H", "2i", 0.0248, 0.7991, 0.2781], ["H", "2i", 0.2189, 0.0103, 0.566], ["H", "2i", 0.3692, 0.0618, 0.8759], ["H", "2i", 0.3377, 0.965, 0.3638], ["H", "2i", 0.3586, 0.3159, 0.5267], ["H", "2i", 0.3964, 0.607, 0.1181], ["H", "2i", 0.4647, 0.2682, 0.3204], ["N", "2i", 0.2092, 0.639, 0.9049], ["N", "2i", 0.2174, 0.18, 0.0919], ["S", "2i", 0.0077, 0.3423, 0.368]], "relaxed_in": "r²SCAN+rVV10", "starting_structure": "a measured one from the Crystallography Open Database"}, "ground_state": {"method": "r²SCAN+rVV10", "program": "our DFT code", "energy_above_hull_meV_per_atom": 216, "magnetic_order": "none"}, "notes_on_the_results": {"notes": ["What a shell has below the lowest energy that is counted, as in the 2s bands of N, O and F, is left out, so its count can be short. That limit may run through a band here, so the marks and centres of H 1s and N 2p may depend on it.", "The remaining notes are on the crystal's structure and ground state.", "Its volume ends 7% smaller than in the measured structure from which it began. The calculation leaves out thermal and zero-point expansion."]}, "run_times": {"this_property": ["Our DFT code, r²SCAN+rVV10 single point with density of states (32 atoms, 60 k-points, 616-point k-mesh for the density of states): 46 s on 16 vCPUs (AMD EPYC)."]}}